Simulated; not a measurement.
{"formula": "KTl2YCl6", "space_group": "P2_1/c", "property": "effective masses", "method": {"name": "r²SCAN+rVV10 without spin–orbit coupling or phonons, as the bare bands' conductivity masses, averaged over each edge's carriers at 300 K", "program": "The DFT code and BoltzTraP2 26.3.1"}, "notes": ["A carrier's mass is the harmonic mean over directions.", "The distance to the next band is the least at one k-point, among the states within 0.1 eV of the edge.", "Spin–orbit coupling on its heavy atoms can change the masses markedly.", "Coordinates of k are in the reciprocal axes of the conventional cell.", "The remaining notes are on the crystal's structure and ground state.", "The gap of a halide in r²SCAN+rVV10 is typically 25 to 35% too narrow, by our tests.", "With spin–orbit coupling a gap in r²SCAN+rVV10 is usually too narrow, so it needn't be nearer the real one than the gap without."], "caution": "Some of these results are doubtful; see the notes after them.", "structure": {"cell": {"a": 7.132, "b": 8.07, "c": 12.377, "beta": 121.6}, "sites": [["K", "2a", 0, 0, 0], ["Tl", "4e", 0.2072, 0.0843, 0.7439], ["Y", "2d", 0.5, 0, 0.5], ["Cl", "4e", 0.1463, 0.1639, 0.4558], ["Cl", "4e", 0.277, 0.7194, 0.4331], ["Cl", "4e", 0.3946, 0.0508, 0.2644]], "relaxed_in": "r²SCAN+rVV10", "starting_structure": "a calculated one from the Alexandria database"}, "values": {"electron_mass_mₑ": 1.4, "electron_masses_by_direction_mₑ": {"at 13° from c": 1.1, "along b": 1.4, "at 13° from the normal to the bc plane": 1.8}, "electron_density_of_states_mass_mₑ": 1.9, "effective_density_of_conduction_states_at_300_K_per_cm3": 6.4e+19, "conduction_bottom_at": "Γ", "distance_to_the_next_conduction_band_eV": 0.0, "hole_mass_mₑ": 3.8, "hole_masses_by_direction_mₑ": {"at 7° from the normal to the bc plane": 2.1, "along b": 4.5, "at 7° from c": 11}, "hole_density_of_states_mass_mₑ": 5.5, "effective_density_of_valence_states_at_300_K_per_cm3": 3.3e+20, "valence_top_at": "Γ", "distance_to_the_next_valence_band_eV": 0.0}, "ground_state": {"method": "r²SCAN+rVV10", "program": "dft", "energy_above_hull_meV_per_atom": 24, "magnetic_order": "none"}, "notes_on_the_results": {"notes": ["With spin–orbit coupling the conduction bottom is at the zone-boundary point k = (0.5, 0, 0), so the electrons' masses may differ from these."], "on_the_method": {"known_error": "We have no test on bands as narrow as its holes', whose masses depend strongly on the functional, and whose real carriers often hop as small polarons."}}, "run_times": {"this_property": ["r²SCAN+rVV10 single point with band energies, 6 runs (20 atoms, 24 k-points): from 13 s (bands at 33 k-points) to 64 s (bands at 320 k-points) on 16 vCPUs (Intel Xeon), summing to 3.8 min.", "BoltzTraP2, band interpolation and Boltzmann transport (20 atoms, 9 bands, 537 irreducible k-points): 12 s on 4 vCPUs (AMD EPYC).", "Together these used 62 vCPU-minutes."]}}